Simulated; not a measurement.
{"material": "monolayer GaSe on Re(0001)", "family": "contacts to monolayer semiconductors", "design": {"channel": "GaSe", "contact": "Re", "face": null}, "system": "monolayer GaSe on Re(0001)", "channel": "GaSe", "contact": "Re", "contact_structure": "hcp", "contact_face": "(0001)", "method": "One unstrained sheet on a slab of the contact, relaxed in r²SCAN+rVV10 by our DFT code, with 0.1 eV of Gaussian smearing, from a structure that the learned potential PET-MAD had chosen and relaxed. The Fermi level and the electrostatic potential are from r²SCAN+rVV10 single points in our DFT code. The work of separation is from r²SCAN+rVV10 single points on the whole and its two parts, in our DFT code. The free sheet's HSE06 band edges, from our DFT code, with corrections for spin–orbit coupling and the k-mesh from r²SCAN+rVV10 in VASP 6.6.1 (our patched build), are placed by the electrostatic potential at the sheet's innermost atoms. The values are the cells' weighted mean. The sheet can shift the work function even of this contact's underside, so that is taken from a single point on each bare slab, with the contact's atoms left in place, in r²SCAN+rVV10 in our DFT code. The change in the vacuum level is counted from that bare underside too, so it includes any change that the sheet makes by moving the contact's top atoms.", "check_against_measurements": {"summary": "Against published spectra of 18 monolayers on clean conductors (such as those of Bruix et al.), hole barriers were 0.20 eV off (root mean square, and 0.64 at worst), and the change from one channel to another 0.13 eV off, while three monolayer transistors' electron barriers (Xing et al. and Liu et al.) were 0.16 to 0.63 eV under the calculated ones. The change from one contact to another is much less sure: in those spectra it was 0.23 eV off, no better than predicting no change (0.20), and in devices, mostly of thicker flakes that were calculated as one sheet, it was 0.34 eV off against 0.42, a gain that rests on one laboratory's series, with only 5 of 14 large calculated changes measured at half their size or more. One more measured contact gave no result, as its relaxation didn't settle. A later comparison, with one spectrum each of MoSSe, WSSe, PtTe₂, phosphorene, arsenene and PbI₂ (such as that of Sakano et al.), was worse: their hole barriers were 0.38 eV off (0.73 for phosphorene), and a change of channel 0.41 eV, against 0.73 for predicting none. Beyond those, only the dichalcogenides of Mo and W, PtSe₂, InSe and GaSe were compared. The other properties, the metallic compounds and most of the other contacts weren't.", "properties": {"electron barrier": {"bar": "missed, with an error of 0.23 eV in a change of contact in spectra, against 0.20 for predicting no change, though it met the bar in devices and, over all the spectra, for a change of channel", "least_change_taken_as_resolved": "0.45 eV"}, "hole barrier": {"bar": "missed, with an error of 0.23 eV in a change of contact in spectra, against 0.20 for predicting no change, though it met the bar in devices and, over all the spectra, for a change of channel", "least_change_taken_as_resolved": "0.45 eV"}}, "failed": {"a barrier's change between two contacts, against spectra": "an error in a change of 0.23 eV, against a bar of 0.40 and 0.20 for predicting no change, though it beat that against devices"}}, "limits": "This is an ideal, clean and static contact to an undoped sheet, unlike a metal that is evaporated straight onto one. The free sheet's edges are moved rigidly, which leaves out the contact's screening of the gap and the mixing of their states. Barriers read from transistors can be far lower. Only pure Fe, Co and Ni have spin, and no charge density wave is looked for, though a contact's free top layer can relax into one. A thin slab's work function and the change in its vacuum level swing with its thickness, and the sheet can settle differently on each slab. Here the two slabs' changes are 0.03 eV apart (0.5% of the work function).", "caution": "Some of these results are doubtful; see the notes after them.", "definitions": "The electron barrier is the sheet's conduction edge less the Fermi level, and the hole barrier the Fermi level less its valence edge. The spacing is between the two facing planes of atoms. The work of separation parts the two without letting either relax.", "free_sheet": {"structure": "GaSe type", "lattice_A": [3.75, 3.75], "ionisation_energy_eV": 6.312, "electron_affinity_eV": 3.324}, "values": {"electron_barrier_eV": 0.719, "hole_barrier_eV": 2.269, "work_function_of_slab_underside_eV": 5.165, "vacuum_level_change_on_adding_sheet_eV": -1.104, "rigid_work_of_separation_J_per_m2": 1.048, "spacing_between_outer_planes_A": 2.497}, "cells": [{"contact_thickness": "4 planes", "contact_strains": [0.0001, 0.0001], "area_A2": 85.26, "weight": 0.5, "values": {"electron_barrier_eV": 0.753, "hole_barrier_eV": 2.234, "work_function_of_slab_underside_eV": 5.185, "vacuum_level_change_on_adding_sheet_eV": -1.09, "rigid_work_of_separation_J_per_m2": 1.082, "spacing_between_outer_planes_A": 2.495}, "largest_force_eV_per_A": 0.028, "structure_from_learned_potential": {"cell_A": [[-1.875, 9.743, 0.0], [-7.5, -6.496, 0.0], [0.0, 0.0, 27.942]], "symbols": ["Ga", "Ga", "Se", "Se", "Ga", "Ga", "Se", "Se", "Ga", "Ga", "Se", "Se", "Ga", "Ga", "Se", "Se", "Ga", "Ga", "Se", "Se", "Ga", "Ga", "Se", "Se", "Ga", "Ga", "Se", "Se", "Re", "Re", "Re", "Re", "Re", "Re", "Re", "Re", "Re", "Re", "Re", "Re", "Re", "Re", "Re", "Re", "Re", "Re", "Re", "Re", "Re", "Re", "Re", "Re", "Re", "Re", "Re", "Re", "Re", "Re", "Re", "Re", "Re", "Re", "Re", "Re", "Re", "Re", "Re", "Re", "Re", "Re", "Re", "Re", "Re", "Re", "Re", "Re", "Re", "Re", "Re", "Re"], "positions_A": [[-6.484, -4.044, 19.734], [-6.463, -4.082, 17.249], [-6.462, -1.886, 20.942], [-6.561, -1.873, 16.158], [-8.37, -0.787, 19.868], [-8.367, -0.817, 17.454], [-8.372, 1.422, 20.929], [-8.351, 1.273, 16.154], [-4.619, -0.787, 19.71], [-4.607, -0.773, 17.213], [-4.628, 1.375, 20.895], [-4.641, 1.396, 15.936], [-6.492, 2.484, 19.725], [-6.483, 2.464, 17.239], [-6.496, 4.629, 20.93], [-6.489, 4.6, 15.846], [-0.872, -0.773, 19.709], [-0.903, -0.827, 17.214], [-0.875, 1.385, 20.898], [-0.813, 1.366, 15.947], [-2.755, 2.46, 19.722], [-2.708, 2.41, 17.23], [-2.781, 4.614, 20.94], [-2.683, 4.646, 16.158], [-4.64, 5.706, 19.728], [-4.646, 5.672, 17.244], [-4.616, 7.88, 20.887], [-4.631, 7.798, 15.937], [-0.016, 0.017, 13.525], [-1.152, 2.478, 13.557], [-2.742, 0.248, 13.463], [-4.306, -1.996, 13.526], [-5.897, -4.24, 13.514], [-2.318, 4.98, 13.603], [-3.904, 2.724, 13.529], [-5.467, 0.509, 13.553], [-7.049, -1.748, 13.603], [-3.481, 7.501, 13.554], [-5.051, 5.224, 13.516], [-6.652, 3.007, 13.511], [-8.233, 0.767, 13.604], [-1.442, -0.666, 11.418], [-2.596, 1.832, 11.418], [-4.183, -0.416, 11.418], [-5.77, -2.665, 11.418], [-7.356, -4.913, 11.418], [-3.75, 4.33, 11.418], [-5.337, 2.082, 11.418], [-6.924, -0.167, 11.418], [-1.01, 4.081, 11.418], [-4.904, 6.829, 11.418], [-6.491, 4.58, 11.418], [-8.077, 2.332, 11.418], [-2.164, 6.579, 11.418], [0.0, 0.0, 9.118], [-1.154, 2.498, 9.118], [-2.741, 0.25, 9.118], [-4.327, -1.999, 9.118], [-5.914, -4.247, 9.118], [-2.308, 4.997, 9.118], [-3.894, 2.748, 9.118], [-5.481, 0.5, 9.118], [-7.068, -1.749, 9.118], [-3.462, 7.495, 9.118], [-5.048, 5.246, 9.118], [-6.635, 2.998, 9.118], [-8.222, 0.75, 9.118], [-1.442, -0.666, 7.0], [-2.596, 1.832, 7.0], [-4.183, -0.416, 7.0], [-5.77, -2.665, 7.0], [-7.356, -4.913, 7.0], [-3.75, 4.33, 7.0], [-5.337, 2.082, 7.0], [-6.924, -0.167, 7.0], [-1.01, 4.081, 7.0], [-4.904, 6.829, 7.0], [-6.491, 4.58, 7.0], [-8.077, 2.332, 7.0], [-2.164, 6.579, 7.0]]}, "structure_after_dft": {"cell_A": [[-1.875, 9.743, 0.0], [-7.5, -6.496, 0.0], [0.0, 0.0, 27.942]], "symbols": ["Ga", "Ga", "Se", "Se", "Ga", "Ga", "Se", "Se", "Ga", "Ga", "Se", "Se", "Ga", "Ga", "Se", "Se", "Ga", "Ga", "Se", "Se", "Ga", "Ga", "Se", "Se", "Ga", "Ga", "Se", "Se", "Re", "Re", "Re", "Re", "Re", "Re", "Re", "Re", "Re", "Re", "Re", "Re", "Re", "Re", "Re", "Re", "Re", "Re", "Re", "Re", "Re", "Re", "Re", "Re", "Re", "Re", "Re", "Re", "Re", "Re", "Re", "Re", "Re", "Re", "Re", "Re", "Re", "Re", "Re", "Re", "Re", "Re", "Re", "Re", "Re", "Re", "Re", "Re", "Re", "Re", "Re", "Re"], "positions_A": [[-6.478, -4.044, 19.71], [-6.48, -4.052, 17.258], [-6.46, -1.896, 20.911], [-6.549, -1.855, 16.118], [-8.367, -0.802, 19.826], [-8.368, -0.804, 17.421], [-8.371, 1.401, 20.904], [-8.365, 1.295, 16.113], [-4.614, -0.822, 19.686], [-4.605, -0.775, 17.22], [-4.627, 1.348, 20.841], [-4.65, 1.382, 15.936], [-6.502, 2.459, 19.699], [-6.49, 2.458, 17.245], [-6.491, 4.612, 20.882], [-6.494, 4.614, 15.898], [-0.848, -0.783, 19.682], [-0.892, -0.804, 17.217], [-0.878, 1.377, 20.844], [-0.84, 1.401, 15.954], [-2.765, 2.458, 19.698], [-2.728, 2.43, 17.237], [-2.77, 4.596, 20.916], [-2.688, 4.643, 16.121], [-4.62, 5.68, 19.705], [-4.629, 5.691, 17.252], [-4.599, 7.865, 20.835], [-4.608, 7.819, 15.935], [0.001, 0.015, 13.501], [-1.143, 2.483, 13.524], [-2.74, 0.25, 13.484], [-4.314, -2.006, 13.503], [-5.893, -4.252, 13.5], [-2.325, 4.975, 13.55], [-3.909, 2.738, 13.506], [-5.476, 0.515, 13.52], [-7.041, -1.752, 13.55], [-3.478, 7.494, 13.521], [-5.061, 5.23, 13.499], [-6.642, 3.016, 13.496], [-8.232, 0.776, 13.55], [-1.442, -0.666, 11.438], [-2.596, 1.832, 11.438], [-4.183, -0.416, 11.438], [-5.77, -2.665, 11.438], [-7.356, -4.913, 11.438], [-3.75, 4.33, 11.438], [-5.337, 2.082, 11.438], [-6.924, -0.167, 11.438], [-1.01, 4.081, 11.438], [-4.904, 6.829, 11.438], [-6.491, 4.58, 11.438], [-8.077, 2.332, 11.438], [-2.164, 6.579, 11.438], [0.0, 0.0, 9.102], [-1.154, 2.498, 9.102], [-2.741, 0.25, 9.102], [-4.327, -1.999, 9.102], [-5.914, -4.247, 9.102], [-2.308, 4.997, 9.102], [-3.894, 2.748, 9.102], [-5.481, 0.5, 9.102], [-7.068, -1.749, 9.102], [-3.462, 7.495, 9.102], [-5.048, 5.246, 9.102], [-6.635, 2.998, 9.102], [-8.222, 0.75, 9.102], [-1.442, -0.666, 7.021], [-2.596, 1.832, 7.021], [-4.183, -0.416, 7.021], [-5.77, -2.665, 7.021], [-7.356, -4.913, 7.021], [-3.75, 4.33, 7.021], [-5.337, 2.082, 7.021], [-6.924, -0.167, 7.021], [-1.01, 4.081, 7.021], [-4.904, 6.829, 7.021], [-6.491, 4.58, 7.021], [-8.077, 2.332, 7.021], [-2.164, 6.579, 7.021]]}}, {"contact_thickness": "5 planes", "contact_strains": [0.0001, 0.0001], "area_A2": 85.26, "weight": 0.5, "values": {"electron_barrier_eV": 0.684, "hole_barrier_eV": 2.304, "work_function_of_slab_underside_eV": 5.144, "vacuum_level_change_on_adding_sheet_eV": -1.117, "rigid_work_of_separation_J_per_m2": 1.015, "spacing_between_outer_planes_A": 2.499}, "largest_force_eV_per_A": 0.032, "structure_from_learned_potential": {"cell_A": [[-1.875, 9.743, 0.0], [-7.5, -6.496, 0.0], [0.0, 0.0, 30.191]], "symbols": ["Ga", "Ga", "Se", "Se", "Ga", "Ga", "Se", "Se", "Ga", "Ga", "Se", "Se", "Ga", "Ga", "Se", "Se", "Ga", "Ga", "Se", "Se", "Ga", "Ga", "Se", "Se", "Ga", "Ga", "Se", "Se", "Re", "Re", "Re", "Re", "Re", "Re", "Re", "Re", "Re", "Re", "Re", "Re", "Re", "Re", "Re", "Re", "Re", "Re", "Re", "Re", "Re", "Re", "Re", "Re", "Re", "Re", "Re", "Re", "Re", "Re", "Re", "Re", "Re", "Re", "Re", "Re", "Re", "Re", "Re", "Re", "Re", "Re", "Re", "Re", "Re", "Re", "Re", "Re", "Re", "Re", "Re", "Re", "Re", "Re", "Re", "Re", "Re", "Re", "Re", "Re", "Re", "Re", "Re", "Re", "Re"], "positions_A": [[-9.825, 0.708, 21.969], [-9.779, 0.665, 19.479], [-9.85, 2.859, 23.191], [-9.754, 2.899, 18.404], [-11.708, 3.951, 21.977], [-11.714, 3.926, 19.496], [-11.684, 6.131, 23.126], [-11.704, 6.051, 18.189], [-7.944, 3.955, 22.111], [-7.938, 3.93, 19.697], [-7.944, 6.167, 23.166], [-7.918, 6.021, 18.399], [-9.818, 7.222, 21.945], [-9.846, 7.169, 19.454], [-9.821, 9.376, 23.142], [-9.762, 9.364, 18.197], [-4.19, 3.96, 21.956], [-4.18, 3.976, 19.462], [-4.198, 6.12, 23.142], [-4.207, 6.143, 18.186], [-6.061, 7.227, 21.967], [-6.048, 7.212, 19.483], [-6.067, 9.371, 23.176], [-6.059, 9.351, 18.104], [-7.929, 10.446, 21.98], [-7.912, 10.411, 19.498], [-7.908, 12.604, 23.187], [-8.007, 12.618, 18.404], [-0.01, -0.016, 15.846], [-1.173, 2.505, 15.796], [-2.743, 0.228, 15.756], [-4.345, -1.989, 15.751], [-5.925, -4.23, 15.847], [-2.309, 4.995, 15.706], [-3.874, 2.752, 15.768], [-5.464, 0.507, 15.755], [-7.084, -1.733, 15.766], [-3.472, 7.471, 15.77], [-5.035, 5.256, 15.794], [-6.618, 3.0, 15.846], [-8.22, 0.73, 15.799], [-1.442, -0.666, 13.652], [-2.596, 1.832, 13.652], [-4.183, -0.416, 13.652], [-5.77, -2.665, 13.652], [-7.356, -4.913, 13.652], [-3.75, 4.33, 13.652], [-5.337, 2.082, 13.652], [-6.924, -0.167, 13.652], [-1.01, 4.081, 13.652], [-4.904, 6.829, 13.652], [-6.491, 4.58, 13.652], [-8.077, 2.332, 13.652], [-2.164, 6.579, 13.652], [0.0, 0.0, 11.393], [-1.154, 2.498, 11.393], [-2.741, 0.25, 11.393], [-4.327, -1.999, 11.393], [-5.914, -4.247, 11.393], [-2.308, 4.997, 11.393], [-3.894, 2.748, 11.393], [-5.481, 0.5, 11.393], [-7.068, -1.749, 11.393], [-3.462, 7.495, 11.393], [-5.048, 5.246, 11.393], [-6.635, 2.998, 11.393], [-8.222, 0.75, 11.393], [-1.442, -0.666, 9.122], [-2.596, 1.832, 9.122], [-4.183, -0.416, 9.122], [-5.77, -2.665, 9.122], [-7.356, -4.913, 9.122], [-3.75, 4.33, 9.122], [-5.337, 2.082, 9.122], [-6.924, -0.167, 9.122], [-1.01, 4.081, 9.122], [-4.904, 6.829, 9.122], [-6.491, 4.58, 9.122], [-8.077, 2.332, 9.122], [-2.164, 6.579, 9.122], [0.0, 0.0, 7.0], [-1.154, 2.498, 7.0], [-2.741, 0.25, 7.0], [-4.327, -1.999, 7.0], [-5.914, -4.247, 7.0], [-2.308, 4.997, 7.0], [-3.894, 2.748, 7.0], [-5.481, 0.5, 7.0], [-7.068, -1.749, 7.0], [-3.462, 7.495, 7.0], [-5.048, 5.246, 7.0], [-6.635, 2.998, 7.0], [-8.222, 0.75, 7.0]]}, "structure_after_dft": {"cell_A": [[-1.875, 9.743, 0.0], [-7.5, -6.496, 0.0], [0.0, 0.0, 30.191]], "symbols": ["Ga", "Ga", "Se", "Se", "Ga", "Ga", "Se", "Se", "Ga", "Ga", "Se", "Se", "Ga", "Ga", "Se", "Se", "Ga", "Ga", "Se", "Se", "Ga", "Ga", "Se", "Se", "Ga", "Ga", "Se", "Se", "Re", "Re", "Re", "Re", "Re", "Re", "Re", "Re", "Re", "Re", "Re", "Re", "Re", "Re", "Re", "Re", "Re", "Re", "Re", "Re", "Re", "Re", "Re", "Re", "Re", "Re", "Re", "Re", "Re", "Re", "Re", "Re", "Re", "Re", "Re", "Re", "Re", "Re", "Re", "Re", "Re", "Re", "Re", "Re", "Re", "Re", "Re", "Re", "Re", "Re", "Re", "Re", "Re", "Re", "Re", "Re", "Re", "Re", "Re", "Re", "Re", "Re", "Re", "Re", "Re"], "positions_A": [[-9.839, 0.711, 21.942], [-9.8, 0.689, 19.484], [-9.84, 2.843, 23.168], [-9.758, 2.901, 18.376], [-11.688, 3.926, 21.953], [-11.709, 3.934, 19.502], [-11.668, 6.118, 23.073], [-11.674, 6.064, 18.191], [-7.938, 3.946, 22.083], [-7.938, 3.944, 19.679], [-7.948, 6.152, 23.153], [-7.931, 6.04, 18.369], [-9.793, 7.216, 21.922], [-9.833, 7.193, 19.458], [-9.824, 9.374, 23.084], [-9.785, 9.41, 18.212], [-4.184, 3.925, 21.927], [-4.178, 3.971, 19.463], [-4.199, 6.095, 23.082], [-4.228, 6.13, 18.192], [-6.078, 7.209, 21.948], [-6.063, 7.218, 19.495], [-6.061, 9.36, 23.133], [-6.065, 9.361, 18.121], [-7.92, 10.452, 21.959], [-7.913, 10.437, 19.509], [-7.9, 12.599, 23.162], [-7.998, 12.636, 18.374], [-0.015, -0.022, 15.808], [-1.172, 2.496, 15.77], [-2.753, 0.233, 15.743], [-4.334, -1.979, 15.74], [-5.926, -4.221, 15.808], [-2.307, 4.997, 15.716], [-3.882, 2.741, 15.744], [-5.459, 0.495, 15.745], [-7.066, -1.734, 15.741], [-3.476, 7.486, 15.747], [-5.043, 5.264, 15.769], [-6.608, 2.998, 15.808], [-8.208, 0.733, 15.774], [-1.442, -0.666, 13.66], [-2.596, 1.832, 13.66], [-4.183, -0.416, 13.66], [-5.77, -2.665, 13.66], [-7.356, -4.913, 13.66], [-3.75, 4.33, 13.66], [-5.337, 2.082, 13.66], [-6.924, -0.167, 13.66], [-1.01, 4.081, 13.66], [-4.904, 6.829, 13.66], [-6.491, 4.58, 13.66], [-8.077, 2.332, 13.66], [-2.164, 6.579, 13.66], [0.0, 0.0, 11.386], [-1.154, 2.498, 11.386], [-2.741, 0.25, 11.386], [-4.327, -1.999, 11.386], [-5.914, -4.247, 11.386], [-2.308, 4.997, 11.386], [-3.894, 2.748, 11.386], [-5.481, 0.5, 11.386], [-7.068, -1.749, 11.386], [-3.462, 7.495, 11.386], [-5.048, 5.246, 11.386], [-6.635, 2.998, 11.386], [-8.222, 0.75, 11.386], [-1.442, -0.666, 9.136], [-2.596, 1.832, 9.136], [-4.183, -0.416, 9.136], [-5.77, -2.665, 9.136], [-7.356, -4.913, 9.136], [-3.75, 4.33, 9.136], [-5.337, 2.082, 9.136], [-6.924, -0.167, 9.136], [-1.01, 4.081, 9.136], [-4.904, 6.829, 9.136], [-6.491, 4.58, 9.136], [-8.077, 2.332, 9.136], [-2.164, 6.579, 9.136], [0.0, 0.0, 7.018], [-1.154, 2.498, 7.018], [-2.741, 0.25, 7.018], [-4.327, -1.999, 7.018], [-5.914, -4.247, 7.018], [-2.308, 4.997, 7.018], [-3.894, 2.748, 7.018], [-5.481, 0.5, 7.018], [-7.068, -1.749, 7.018], [-3.462, 7.495, 7.018], [-5.048, 5.246, 7.018], [-6.635, 2.998, 7.018], [-8.222, 0.75, 7.018]]}}], "notes_on_the_results": {"notes": ["the sheet is chemically bound, by over 1 J/m², so mixed states may lie in its gap, and the barriers only say where the free sheet's edges would lie"]}, "run_times": ["starting structure from the learned potential PET-MAD, 2 runs (80 to 93 atoms): 42 s each on 16 vCPUs (AMD EPYC).", "r²SCAN+rVV10 relaxation in our DFT code, 2 runs (80 to 93 atoms): 470 to 475 s each on 16 vCPUs (AMD EPYC).", "r²SCAN+rVV10 single point in our DFT code, 2 runs (80 to 93 atoms): 230 to 292 s each on 60 vCPUs (AMD EPYC).", "r²SCAN+rVV10 single points on the whole and its two parts in our DFT code, 2 runs (80 to 93 atoms): 192 to 193 s each on 16 vCPUs (AMD EPYC).", "single point in r²SCAN+rVV10, in our DFT code, 2 runs (52 to 65 atoms): 88 to 138 s each on 16 vCPUs (AMD EPYC, Intel Xeon)."]}